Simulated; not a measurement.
{"formula": "Sr4P2O", "space_group": "I4/mmm", "property": "band gap under pressure", "method": {"name": "r²SCAN+rVV10, from cells of slightly less and more volume with the shape and atoms relaxed, at 0 K", "program": "dft", "known_error": "In our tests of r²SCAN on nine mostly stiff crystals without moments, the gap's dE/d ln V was on average 1.0 eV from the measured one and its dE/dP 7 meV per GPa, though a soft crystal's error per GPa can be many times that."}, "notes": ["The remaining notes are on the crystal's structure and ground state.", "The gap in r²SCAN+rVV10 is typically 20 to 30% too narrow, by our tests."], "structure": {"cell": {"a": 4.785, "c": 15.935}, "sites": [["Sr", "4c", 0, 0.5, 0], ["Sr", "4e", 0, 0, 0.1748], ["P", "4e", 0, 0, 0.3647], ["O", "2a", 0, 0, 0]], "relaxed_in": "r²SCAN+rVV10", "starting_structure": "a guess, made by putting other elements into a known structure and scaling its cell"}, "values": {"gap_slope_with_pressure_meV_per_GPa": -24.5, "gap_slope_with_log_volume_eV": 1.38, "least_direct_gap_slope_with_log_volume_eV": 1.4, "hydrostatic_bulk_modulus_GPa": 56.2}, "ground_state": {"method": "r²SCAN+rVV10", "program": "dft", "energy_above_hull_meV_per_atom": 0, "band_gap_eV": 1.52, "magnetic_order": "none"}, "notes_on_the_results": {"notes": ["With 2% less and more volume (steps of 0.02 in ln V), and the shape and atoms relaxed, the pressure changes by +1.17 and −1.08 GPa, which is a bulk modulus of 56.2 GPa. Each 1% of volume changes a by 0.33% and c by 0.35%.", "The r²SCAN+rVV10 gap changes by −29 meV when squeezed and by +26 meV when stretched, so dE/d ln V is 1.38 eV and dE/dP is −24.5 meV per GPa.", "The least direct gap changes by −29 meV when squeezed and by +27 meV when stretched, so its dE/d ln V is 1.40 eV and its dE/dP is −25.0 meV per GPa.", "The remaining notes are on the crystal's structure and ground state.", "The crystal's relaxation began in space group I4mm with 7 atoms in the primitive cell, and ended within 0.03 Å of the higher symmetry of space group I4/mmm."]}, "run_times": {"this_property": ["r²SCAN+rVV10 relaxation in a fixed cell, 5 runs (7 atoms, 243 k-points): from 6 s (2 steps) to 9 s (3 steps) on 16 vCPUs (Intel Xeon), summing to 36 s.", "r²SCAN+rVV10 single point with band energies, 3 runs (7 atoms, 75 k-points, bands at 30 k-points): 9 s each on 4 vCPUs (Intel Xeon), summing to 27 s.", "Together these used 11 vCPU-minutes."]}}